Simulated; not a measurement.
{"material": "amorphous Hf₀.₉B₀.₁O₁.₄₂N₀.₃₅ on Si", "family": "amorphous insulators on silicon, germanium and other cubic channels", "design": {"channel": "Si", "host": "Hf", "guest": "B", "share": 0.1, "nitrogen": 0.2}, "what": "one periodic stack of amorphous Hf₀.₉B₀.₁O₁.₄₂N₀.₃₅ and Si(001), with two interfaces", "formula": "Hf38B4N18O71Si88", "method": "A stack is periodic, with two abrupt interfaces on Si(001), and has no native oxide, interlayer, hydrogen or fixed charge. The insulator has just enough extra anions to take the electrons of the faces' cut bonds. The insulator was melted and quenched between the faces by the learned potential PET-MAD, with every mass set to 25 u, under restraints that keep the channel whole, its back bonds free of anions, the anions apart and the film unpolarised. Then r²SCAN relaxed it for up to about eight steps at one k-point, with the channel's inner planes held, and lined up the two sides by the potentials at their atoms. The insulator's edges are medians over 6 cells of the glass alone, which PET-MAD quenched and r²SCAN relaxed. They are from PBE0 with 1/ε∞ of exact exchange, in one snapshot of PET-MAD's zero-point and 300 K vibrations. The channel's edges are HSE06's at r²SCAN's lattice, with the valence edge raised as spin–orbit coupling raises r²SCAN's. The code is our DFT code, but for the channel's lattice and spin–orbit shift and the glass's ε∞, which are VASP's.", "check_against_measurements": {"summary": "This method failed its check, against internal photoemission from one group on 12 channels and photoemission from seven groups on silicon. Between channels, a change in the insulator's conduction edge over the channel's valence edge was 0.68 eV off (root mean square), where 0.5 was allowed and predicting no change gives 0.70. A change of insulator was 0.69 eV off for electrons, against 0.64, and 0.87 for holes, against 0.92. Without silica, both were about twice as far off as predicting no change. Against internal photoemission, the conduction edges of insulators other than silica lay 0.5 eV too low on silicon, on average, and 0.5 eV too high on germanium. Barriers for holes were 0.7 eV too high on average, and Al₂O₃'s and HfO₂'s on silicon 0.9 to 2.3 eV too high. Nine of the alloy channels weren't compared, SiGe among them. The channel's gap, which the barrier for electrons subtracts, is unchecked, as are the density, the permittivity and the bonds.", "properties": {}}, "caveats": ["The potential feels no long-range field, and it sets where the ions near the interface end up, and so the interface's dipole. Melting eight pairs again in r²SCAN moved their mean barriers by up to 0.7 eV, and the standard errors leave that out.", "A stack has a gap if r²SCAN gives it over 0.3 eV at its one k-point. The others are averaged in, and the mean is unsound if they are the majority.", "By our own rule, a cell is partly crystallised if its cations' strongest Bragg peak is over half a perfect crystal's. Glassy ones have 0.15 to 0.4 of it, and some lie between.", "The hybrid's gaps of these glasses can miss those of real films by about 2 eV either way. Silica's is 9.9 eV against a measured 8.9 (Afanas'ev and Stesmans, 2000)."], "against_photoemission": "This very pair wasn't compared. In the check's HfO₂ on Si, the insulator's conduction edge over the channel's valence edge is 0.65 eV below the median of 3 series of measurements (whose values span 0.1 eV), and the barrier for holes is 1.12 eV above the median of 6 series of measurements (whose values span 0.6 eV). In the check's Hf₀.₉Si₀.₁O₂ on Si, the insulator's conduction edge over the channel's valence edge is 0.25 eV below one group's measured value, and the barrier for holes is 0.63 eV above one group's measured value. Nitrogen moves the valence edge, and this design may miss by another amount.", "this_stack": {"electron_barrier_ev": 1.703, "hole_barrier_ev": 1.975, "r2scan_gap_at_one_k_point_ev": 0.488}, "mean_of_all_stacks": {"electron_barrier_ev": 1.328, "hole_barrier_ev": 2.351, "percent_with_a_gap": 90.0}, "partly_crystallised": false, "strongest_bragg_peak_of_the_cations": 0.262, "mean_atom_of_the_channel_faces": {"bonds_to_insulator_anions": 1.812, "bonds_to_insulator_cations": 0.0, "bonds_along_the_face": 0.125, "share_with_under_four_bonds": 0.062}, "largest_force_left_ev_angstrom": 0.058, "quench_ps": 13.8, "structure_from_learned_potential": {"lattice_angstrom": [[10.88, 0.0, 0.0], [0.0, 10.88, 0.0], [0.0, 0.0, 30.393]], "sites_fractional": [["Si", 0.9975, 0.0063, 0.4392], ["Si", 0.2062, 0.2024, 0.4554], ["Si", 0.9921, 0.4879, 0.4482], ["Si", 0.2796, 0.7933, 0.4437], ["Si", 0.4481, 0.947, 0.447], ["Si", 0.7722, 0.2847, 0.4552], ["Si", 0.5056, 0.538, 0.4401], ["Si", 0.803, 0.7849, 0.4521], ["Si", 0.1266, 0.3639, 0.4053], ["Si", 0.365, 0.119, 0.4069], ["Si", 0.1261, 0.878, 0.3983], ["Si", 0.3602, 0.6347, 0.3986], ["Si", 0.6258, 0.3814, 0.4065], ["Si", 0.8619, 0.1368, 0.4026], ["Si", 0.6278, 0.8711, 0.4093], ["Si", 0.8839, 0.6314, 0.4033], ["Si", 0.9977, 0.2504, 0.3582], ["Si", 0.2525, 0.0029, 0.3564], ["Si", 0.0027, 0.7493, 0.3562], ["Si", 0.2436, 0.4932, 0.3584], ["Si", 0.497, 0.2491, 0.3622], ["Si", 0.7432, 0.0002, 0.3599], ["Si", 0.5067, 0.7515, 0.3588], ["Si", 0.7511, 0.5055, 0.3595], ["Si", 0.125, 0.125, 0.3132], ["Si", 0.375, 0.375, 0.3132], ["Si", 0.125, 0.625, 0.3132], ["Si", 0.375, 0.875, 0.3132], ["Si", 0.625, 0.125, 0.3132], ["Si", 0.875, 0.375, 0.3132], ["Si", 0.625, 0.625, 0.3132], ["Si", 0.875, 0.875, 0.3132], ["Si", 0.0, 0.0, 0.2685], ["Si", 0.25, 0.25, 0.2685], ["Si", 0.0, 0.5, 0.2685], ["Si", 0.25, 0.75, 0.2685], ["Si", 0.5, 0.0, 0.2685], ["Si", 0.75, 0.25, 0.2685], ["Si", 0.5, 0.5, 0.2685], ["Si", 0.75, 0.75, 0.2685], ["Si", 0.125, 0.375, 0.2237], ["Si", 0.375, 0.125, 0.2237], ["Si", 0.125, 0.875, 0.2237], ["Si", 0.375, 0.625, 0.2237], ["Si", 0.625, 0.375, 0.2237], ["Si", 0.875, 0.125, 0.2237], ["Si", 0.625, 0.875, 0.2237], ["Si", 0.875, 0.625, 0.2237], ["Si", 0.0, 0.25, 0.179], ["Si", 0.25, 0.0, 0.179], ["Si", 0.0, 0.75, 0.179], ["Si", 0.25, 0.5, 0.179], ["Si", 0.5, 0.25, 0.179], ["Si", 0.75, 0.0, 0.179], ["Si", 0.5, 0.75, 0.179], ["Si", 0.75, 0.5, 0.179], ["Si", 0.125, 0.125, 0.1342], ["Si", 0.375, 0.375, 0.1342], ["Si", 0.125, 0.625, 0.1342], ["Si", 0.375, 0.875, 0.1342], ["Si", 0.625, 0.125, 0.1342], ["Si", 0.875, 0.375, 0.1342], ["Si", 0.625, 0.625, 0.1342], ["Si", 0.875, 0.875, 0.1342], ["Si", 0.9977, 0.9991, 0.0876], ["Si", 0.2547, 0.2492, 0.0869], ["Si", 0.003, 0.4943, 0.089], ["Si", 0.2551, 0.749, 0.0899], ["Si", 0.5026, 0.9976, 0.0873], ["Si", 0.7557, 0.2445, 0.0869], ["Si", 0.4994, 0.496, 0.0881], ["Si", 0.7561, 0.7493, 0.0892], ["Si", 0.1289, 0.376, 0.0414], ["Si", 0.377, 0.1196, 0.0401], ["Si", 0.1328, 0.8754, 0.0462], ["Si", 0.3761, 0.6251, 0.0431], ["Si", 0.6289, 0.3712, 0.0432], ["Si", 0.8777, 0.1195, 0.0371], ["Si", 0.6363, 0.8744, 0.0427], ["Si", 0.8797, 0.6196, 0.0449], ["Si", 0.0344, 0.2237, 0.9965], ["Si", 0.2343, 0.0065, 0.9954], ["Si", 0.0188, 0.738, 0.0039], ["Si", 0.2302, 0.5268, 0.9962], ["Si", 0.5199, 0.2338, 0.9968], ["Si", 0.7283, 0.0134, 0.9894], ["Si", 0.5369, 0.72, 0.003], ["Si", 0.7383, 0.5131, 0.9993], ["N", 0.7293, 0.9273, 0.7486], ["O", 0.7667, 0.2218, 0.894], ["Hf", 0.6555, 0.6259, 0.8672], ["O", 0.4544, 0.0242, 0.8952], ["Hf", 0.4675, 0.6352, 0.5483], ["Hf", 0.3519, 0.1263, 0.8483], ["O", 0.7639, 0.7217, 0.9037], ["O", 0.7764, 0.4677, 0.855], ["O", 0.7708, 0.7378, 0.6037], ["O", 0.4827, 0.9842, 0.7233], ["Hf", 0.7999, 0.9847, 0.6893], ["Hf", 0.8922, 0.8475, 0.9067], ["N", 0.0991, 0.0954, 0.4641], ["Hf", 0.1052, 0.1461, 0.9087], ["Hf", 0.0884, 0.8834, 0.7134], ["O", 0.2715, 0.5631, 0.6676], ["Hf", 0.5597, 0.4751, 0.6313], ["O", 0.7368, 0.9801, 0.9364], ["N", 0.4908, 0.4928, 0.8587], ["Hf", 0.8382, 0.8075, 0.7826], ["O", 0.9901, 0.2737, 0.9472], ["Hf", 0.3071, 0.7315, 0.6472], ["Hf", 0.2826, 0.3505, 0.5532], ["N", 0.7178, 0.6774, 0.8084], ["Hf", 0.9338, 0.2176, 0.7347], ["Hf", 0.364, 0.4683, 0.7109], ["O", 0.4421, 0.0003, 0.8042], ["N", 0.7171, 0.2458, 0.5034], ["O", 0.5053, 0.5748, 0.6954], ["Hf", 0.6048, 0.8115, 0.6247], ["Hf", 0.4867, 0.1842, 0.6087], ["O", 0.191, 0.0202, 0.8587], ["O", 0.2363, 0.5131, 0.8519], ["O", 0.9637, 0.0326, 0.9036], ["O", 0.844, 0.1518, 0.7872], ["O", 0.8807, 0.3913, 0.4588], ["O", 0.0579, 0.0594, 0.5953], ["Hf", 0.6111, 0.0498, 0.7802], ["B", 0.4901, 0.9779, 0.6766], ["O", 0.1169, 0.6354, 0.9778], ["O", 0.3314, 0.5226, 0.5311], ["O", 0.5957, 0.2299, 0.7652], ["Hf", 0.4986, 0.3658, 0.8056], ["O", 0.6208, 0.9816, 0.6577], ["Hf", 0.1486, 0.6045, 0.906], ["O", 0.029, 0.8102, 0.7698], ["O", 0.2917, 0.7082, 0.5808], ["O", 0.4972, 0.3455, 0.6835], ["N", 0.1413, 0.1206, 0.9757], ["O", 0.8615, 0.017, 0.6172], ["N", 0.3469, 0.2492, 0.7936], ["O", 0.0064, 0.4795, 0.7997], ["O", 0.6293, 0.6102, 0.986], ["O", 0.136, 0.4472, 0.5759], ["O", 0.5354, 0.827, 0.557], ["Hf", 0.1619, 0.6352, 0.5378], ["Hf", 0.6096, 0.1289, 0.9047], ["Hf", 0.7582, 0.3166, 0.5606], ["N", 0.8636, 0.467, 0.5674], ["O", 0.2102, 0.9968, 0.753], ["O", 0.6007, 0.5175, 0.5667], ["Hf", 0.8389, 0.6544, 0.6734], ["O", 0.2321, 0.3314, 0.7046], ["B", 0.1367, 0.2735, 0.6812], ["O", 0.2817, 0.9276, 0.9533], ["O", 0.7791, 0.7149, 0.4983], ["O", 0.261, 0.7882, 0.81], ["O", 0.0314, 0.4653, 0.8886], ["O", 0.4902, 0.2792, 0.9454], ["O", 0.2963, 0.7103, 0.8909], ["Hf", 0.6203, 0.6525, 0.7418], ["O", 0.256, 0.7876, 0.7137], ["O", 0.493, 0.6574, 0.618], ["Hf", 0.9974, 0.8676, 0.6122], ["N", 0.9275, 0.8284, 0.6749], ["N", 0.2482, 0.2605, 0.8823], ["N", 0.0481, 0.7534, 0.8835], ["O", 0.4785, 0.9674, 0.4994], ["B", 0.5151, 0.9475, 0.5414], ["O", 0.508, 0.7479, 0.8631], ["Hf", 0.6729, 0.3311, 0.7125], ["N", 0.28, 0.4876, 0.9459], ["Hf", 0.8727, 0.375, 0.9037], ["O", 0.6288, 0.4659, 0.7642], ["N", 0.272, 0.281, 0.4949], ["O", 0.5081, 0.2389, 0.86], ["Hf", 0.9919, 0.4159, 0.6148], ["N", 0.0183, 0.3056, 0.6716], ["O", 0.973, 0.0407, 0.7134], ["Hf", 0.3789, 0.3865, 0.9042], ["O", 0.4127, 0.0766, 0.6557], ["O", 0.5313, 0.0432, 0.5698], ["O", 0.4745, 0.7279, 0.773], ["O", 0.1779, 0.1468, 0.6789], ["O", 0.0887, 0.2443, 0.7744], ["O", 0.6203, 0.1255, 0.9782], ["Hf", 0.2279, 0.0536, 0.6275], ["N", 0.8302, 0.6389, 0.7384], ["Hf", 0.1149, 0.3739, 0.834], ["Hf", 0.3605, 0.8707, 0.7613], ["O", 0.5012, 0.7857, 0.9573], ["O", 0.9079, 0.2234, 0.5881], ["O", 0.9446, 0.8197, 0.9689], ["O", 0.9918, 0.244, 0.8603], ["O", 0.9009, 0.899, 0.4605], ["O", 0.769, 0.1741, 0.6977], ["O", 0.2391, 0.7408, 0.4916], ["O", 0.3046, 0.17, 0.5847], ["O", 0.6423, 0.2853, 0.6114], ["Hf", 0.8531, 0.6483, 0.5535], ["N", 0.0153, 0.737, 0.5637], ["O", 0.6665, 0.7403, 0.6818], ["O", 0.7187, 0.4738, 0.6664], ["O", 0.0453, 0.5549, 0.4919], ["N", 0.9023, 0.9128, 0.835], ["O", 0.6716, 0.0518, 0.8448], ["Hf", 0.4032, 0.8481, 0.9112], ["O", 0.4257, 0.3633, 0.5985], ["O", 0.8352, 0.3731, 0.7423], ["N", 0.1688, 0.8773, 0.6409], ["O", 0.4423, 0.8621, 0.6569], ["O", 0.9766, 0.5729, 0.6435], ["O", 0.3785, 0.4978, 0.7761], ["B", 0.9385, 0.1074, 0.6007], ["Hf", 0.8303, 0.509, 0.7891], ["Hf", 0.8585, 0.0962, 0.8483], ["O", 0.7933, 0.4565, 0.954], ["Hf", 0.2398, 0.1786, 0.749], ["O", 0.5314, 0.6124, 0.4838], ["Hf", 0.3768, 0.6388, 0.8315], ["Hf", 0.0959, 0.8646, 0.8343]]}, "structure_after_r2scan": {"lattice_angstrom": [[10.88, 0.0, 0.0], [0.0, 10.88, 0.0], [0.0, 0.0, 30.393]], "sites_fractional": [["Si", 0.9987, 0.0052, 0.4405], ["Si", 0.2075, 0.2019, 0.4578], ["Si", 0.9918, 0.4883, 0.452], ["Si", 0.2856, 0.7989, 0.4416], ["Si", 0.453, 0.949, 0.4468], ["Si", 0.7691, 0.2883, 0.4585], ["Si", 0.5024, 0.5272, 0.4401], ["Si", 0.8052, 0.785, 0.4524], ["Si", 0.125, 0.3685, 0.4062], ["Si", 0.3695, 0.1201, 0.4067], ["Si", 0.1274, 0.8799, 0.3983], ["Si", 0.3635, 0.6351, 0.399], ["Si", 0.6294, 0.3791, 0.4068], ["Si", 0.8613, 0.1394, 0.4058], ["Si", 0.6309, 0.873, 0.4086], ["Si", 0.8864, 0.6302, 0.404], ["Si", 0.9974, 0.2498, 0.3598], ["Si", 0.2533, 0.0051, 0.3566], ["Si", 0.0041, 0.7497, 0.3568], ["Si", 0.2447, 0.4943, 0.3587], ["Si", 0.4986, 0.2506, 0.3618], ["Si", 0.7473, 0.0034, 0.3604], ["Si", 0.5082, 0.7525, 0.3586], ["Si", 0.7523, 0.5056, 0.3599], ["Si", 0.125, 0.125, 0.3132], ["Si", 0.375, 0.375, 0.3132], ["Si", 0.125, 0.625, 0.3132], ["Si", 0.375, 0.875, 0.3132], ["Si", 0.625, 0.125, 0.3132], ["Si", 0.875, 0.375, 0.3132], ["Si", 0.625, 0.625, 0.3132], ["Si", 0.875, 0.875, 0.3132], ["Si", 0.0, 0.0, 0.2685], ["Si", 0.25, 0.25, 0.2685], ["Si", 0.0, 0.5, 0.2685], ["Si", 0.25, 0.75, 0.2685], ["Si", 0.5, 0.0, 0.2685], ["Si", 0.75, 0.25, 0.2685], ["Si", 0.5, 0.5, 0.2685], ["Si", 0.75, 0.75, 0.2685], ["Si", 0.125, 0.375, 0.2237], ["Si", 0.375, 0.125, 0.2237], ["Si", 0.125, 0.875, 0.2237], ["Si", 0.375, 0.625, 0.2237], ["Si", 0.625, 0.375, 0.2237], ["Si", 0.875, 0.125, 0.2237], ["Si", 0.625, 0.875, 0.2237], ["Si", 0.875, 0.625, 0.2237], ["Si", 0.0, 0.25, 0.179], ["Si", 0.25, 0.0, 0.179], ["Si", 0.0, 0.75, 0.179], ["Si", 0.25, 0.5, 0.179], ["Si", 0.5, 0.25, 0.179], ["Si", 0.75, 0.0, 0.179], ["Si", 0.5, 0.75, 0.179], ["Si", 0.75, 0.5, 0.179], ["Si", 0.125, 0.125, 0.1342], ["Si", 0.375, 0.375, 0.1342], ["Si", 0.125, 0.625, 0.1342], ["Si", 0.375, 0.875, 0.1342], ["Si", 0.625, 0.125, 0.1342], ["Si", 0.875, 0.375, 0.1342], ["Si", 0.625, 0.625, 0.1342], ["Si", 0.875, 0.875, 0.1342], ["Si", 0.9952, 0.0001, 0.0882], ["Si", 0.2516, 0.2506, 0.0876], ["Si", 0.001, 0.4956, 0.0899], ["Si", 0.2528, 0.7505, 0.0906], ["Si", 0.5002, 0.9998, 0.088], ["Si", 0.7523, 0.2458, 0.0876], ["Si", 0.4971, 0.498, 0.0889], ["Si", 0.7538, 0.7507, 0.0897], ["Si", 0.1241, 0.3764, 0.0423], ["Si", 0.371, 0.1197, 0.0412], ["Si", 0.1279, 0.8747, 0.0473], ["Si", 0.3714, 0.6257, 0.0441], ["Si", 0.6238, 0.3718, 0.0443], ["Si", 0.8713, 0.1197, 0.0384], ["Si", 0.6313, 0.8756, 0.0439], ["Si", 0.8753, 0.619, 0.0462], ["Si", 0.0264, 0.2245, 0.9985], ["Si", 0.227, 0.0068, 0.9973], ["Si", 0.0138, 0.7366, 0.0057], ["Si", 0.2248, 0.5275, 0.9978], ["Si", 0.5122, 0.2354, 0.9988], ["Si", 0.7199, 0.0152, 0.9913], ["Si", 0.5306, 0.7219, 0.0047], ["Si", 0.733, 0.5136, 0.0013], ["N", 0.7165, 0.9193, 0.751], ["O", 0.7553, 0.2226, 0.8972], ["Hf", 0.6466, 0.6262, 0.8679], ["O", 0.4431, 0.0265, 0.8971], ["Hf", 0.4593, 0.6212, 0.5496], ["Hf", 0.3403, 0.1275, 0.8496], ["O", 0.7521, 0.7186, 0.9067], ["O", 0.7671, 0.4678, 0.8563], ["O", 0.767, 0.7436, 0.6013], ["O", 0.4745, 0.9824, 0.7226], ["Hf", 0.7829, 0.9758, 0.6909], ["Hf", 0.8818, 0.8435, 0.9085], ["N", 0.1008, 0.0949, 0.4657], ["Hf", 0.0941, 0.1435, 0.9113], ["Hf", 0.081, 0.885, 0.7148], ["O", 0.2632, 0.5684, 0.6626], ["Hf", 0.5348, 0.4707, 0.6364], ["O", 0.7281, 0.9783, 0.9391], ["N", 0.4822, 0.4969, 0.8592], ["Hf", 0.8305, 0.8071, 0.7847], ["O", 0.98, 0.2731, 0.9496], ["Hf", 0.2982, 0.7411, 0.6472], ["Hf", 0.2752, 0.3375, 0.5569], ["N", 0.7107, 0.6767, 0.8094], ["Hf", 0.915, 0.2117, 0.737], ["Hf", 0.3403, 0.4854, 0.7131], ["O", 0.4353, 0.0129, 0.804], ["N", 0.705, 0.2605, 0.5068], ["O", 0.4833, 0.5938, 0.6972], ["Hf", 0.5977, 0.8178, 0.62], ["Hf", 0.486, 0.1616, 0.6065], ["O", 0.1823, 0.0194, 0.8613], ["O", 0.2301, 0.509, 0.8549], ["O", 0.9531, 0.0289, 0.9065], ["O", 0.814, 0.1419, 0.7902], ["O", 0.8838, 0.3891, 0.4626], ["O", 0.0365, 0.0763, 0.6001], ["Hf", 0.6145, 0.0575, 0.7827], ["B", 0.482, 0.9775, 0.6763], ["O", 0.1116, 0.634, 0.9802], ["O", 0.3045, 0.5207, 0.5413], ["O", 0.5749, 0.2352, 0.7681], ["Hf", 0.4811, 0.3749, 0.8056], ["O", 0.6098, 0.9876, 0.6578], ["Hf", 0.1399, 0.6021, 0.9069], ["O", 0.0217, 0.8122, 0.7716], ["O", 0.2923, 0.7243, 0.5802], ["O", 0.471, 0.3616, 0.6916], ["N", 0.1321, 0.1206, 0.9789], ["O", 0.8429, 0.0151, 0.6193], ["N", 0.3193, 0.2633, 0.798], ["O", 0.9937, 0.4718, 0.8018], ["O", 0.6246, 0.6125, 0.989], ["O", 0.1225, 0.3678, 0.589], ["O", 0.5334, 0.8011, 0.5493], ["Hf", 0.1641, 0.6597, 0.5363], ["Hf", 0.5947, 0.1349, 0.9066], ["Hf", 0.7234, 0.3418, 0.5637], ["N", 0.8532, 0.4718, 0.5696], ["O", 0.2028, 0.0034, 0.7518], ["O", 0.5836, 0.4884, 0.5691], ["Hf", 0.8325, 0.6549, 0.6733], ["O", 0.2006, 0.3543, 0.7126], ["B", 0.1179, 0.2879, 0.6858], ["O", 0.273, 0.9281, 0.955], ["O", 0.779, 0.7144, 0.4983], ["O", 0.2538, 0.7957, 0.8112], ["O", 0.024, 0.4623, 0.8905], ["O", 0.479, 0.2808, 0.9478], ["O", 0.2853, 0.7134, 0.892], ["Hf", 0.6099, 0.6612, 0.7407], ["O", 0.2494, 0.7893, 0.7143], ["O", 0.4953, 0.6539, 0.6166], ["Hf", 0.987, 0.8759, 0.6139], ["N", 0.9231, 0.8269, 0.6757], ["N", 0.2351, 0.2591, 0.8856], ["N", 0.0383, 0.7508, 0.8846], ["O", 0.4807, 0.9698, 0.4998], ["B", 0.5165, 0.9249, 0.5393], ["O", 0.4996, 0.7497, 0.8651], ["Hf", 0.6537, 0.3282, 0.7148], ["N", 0.2744, 0.4894, 0.9475], ["Hf", 0.8643, 0.3751, 0.9049], ["O", 0.6119, 0.4734, 0.7643], ["N", 0.2794, 0.2847, 0.4947], ["O", 0.492, 0.2447, 0.8622], ["Hf", 0.9684, 0.3971, 0.6191], ["N", 0.9932, 0.3019, 0.6797], ["O", 0.9586, 0.0373, 0.7153], ["Hf", 0.3674, 0.3877, 0.9042], ["O", 0.402, 0.0757, 0.6554], ["O", 0.5417, 1.0, 0.5746], ["O", 0.468, 0.736, 0.7751], ["O", 0.1794, 0.1728, 0.678], ["O", 0.0684, 0.2314, 0.7779], ["O", 0.6127, 0.1274, 0.9807], ["Hf", 0.2105, 0.0678, 0.6264], ["N", 0.8175, 0.6387, 0.7386], ["Hf", 0.1086, 0.3668, 0.8351], ["Hf", 0.3552, 0.8787, 0.7618], ["O", 0.4903, 0.7867, 0.9594], ["O", 0.8716, 0.2293, 0.5956], ["O", 0.9391, 0.8154, 0.9702], ["O", 0.9802, 0.241, 0.8627], ["O", 0.9039, 0.8977, 0.4624], ["O", 0.7464, 0.1636, 0.7037], ["O", 0.2455, 0.7556, 0.4911], ["O", 0.3101, 0.1454, 0.5789], ["O", 0.6256, 0.2776, 0.6193], ["Hf", 0.8567, 0.6512, 0.5537], ["N", 0.0162, 0.7432, 0.5668], ["O", 0.6635, 0.7515, 0.679], ["O", 0.6952, 0.4744, 0.6692], ["O", 0.0445, 0.5587, 0.4957], ["N", 0.8921, 0.9115, 0.8379], ["O", 0.6588, 0.0521, 0.8485], ["Hf", 0.3942, 0.849, 0.9124], ["O", 0.4119, 0.3423, 0.6032], ["O", 0.8119, 0.3647, 0.7466], ["N", 0.1608, 0.891, 0.6421], ["O", 0.4387, 0.8606, 0.6556], ["O", 0.9659, 0.5617, 0.6462], ["O", 0.3621, 0.5102, 0.7784], ["B", 0.9119, 0.1149, 0.6049], ["Hf", 0.8187, 0.5074, 0.7898], ["Hf", 0.8459, 0.0953, 0.852], ["O", 0.7876, 0.4576, 0.9558], ["Hf", 0.2243, 0.188, 0.7501], ["O", 0.5204, 0.5873, 0.4871], ["Hf", 0.3671, 0.645, 0.8326], ["Hf", 0.0873, 0.8646, 0.8363]]}, "definitions": "The barrier for holes is the channel's valence edge less the insulator's, and that for electrons is the insulator's conduction edge less the channel's. By our own rule, the glass's valence edge passes over one filled level for every 20 anions, which in oxides usually puts it 0.2 to 0.7 eV under the highest, and with nitrogen can put it further. Its conduction edge passes over up to as many empty levels that are spread over fewer than ten atoms.", "run_times": ["r²SCAN and HSE06 on the channel's crystal in our DFT code (8 atoms): 26 s on 16 vCPUs (Intel Xeon).", "melt, quench and vibrations of the glass with PET-MAD, 6 runs (108 atoms): 950 to 2,471 s each on 4 vCPUs (AMD EPYC, Intel Xeon).", "r²SCAN relaxation of the glass in our DFT code, 6 runs (108 atoms): 266 to 826 s each on 16 vCPUs (AMD EPYC, Intel Xeon).", "levels of the glass in our DFT code, once with HSE06 and twice with dielectric-dependent PBE0, 6 runs (108 atoms): 494 to 884 s each on 16 vCPUs (AMD EPYC, Intel Xeon).", "melt and quench of the insulator on the channel with PET-MAD, 10 runs (219 atoms): 576 to 1,188 s each on 16 vCPUs (AMD EPYC, Intel Xeon).", "r²SCAN relaxation of the stack in our DFT code, 10 runs (219 atoms): 165 to 407 s each on 16 vCPUs (AMD EPYC, Intel Xeon)."]}